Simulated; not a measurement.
{"formula": "CuAl2(SeO3)4", "space_group": "P2_1/c", "property": "relaxed structure and formation energy", "method": {"name": "r²SCAN+U+rVV10 (U = 3 eV on Cu)", "program": "dft", "known_error": "On oxides, oxysalts and halides of mono- and divalent Cu in our tests, each left out of the fit of its elements' energies, it missed measured formation enthalpies by 0.02 eV per atom on average. Its competing phases and elements may have used any of our builds. Put on one zero, their energies agreed within 0.13 meV per atom in nine of ten, but about one magnetic run in fifty ended in another state."}, "notes": ["A learned potential took the relaxation's first steps, and DFT finished it. No distortion of lower symmetry was looked for, except any that an order of spins or orbitals brings, so the crystal may be unstable against one.", "The hull is built from a list of measured and predicted phases of these elements, in the same method. Most of those were relaxed by a learned potential and then loosely by DFT, which in a few left the potential's cell as it was.", "The energies of the metals with a U, and of O₂, F₂ and Cl₂, each have a shift that is fitted to measured formation enthalpies.", "A label such as Cu1 counts that element's sites, in the structure's order.", "The formation energy is relative to Cu's fitted energy, fcc Al, trigonal Se and O₂'s fitted energy.", "Our list of phases has no other structure of this formula, so none was compared.", "In our tests on ten oxides and oxychlorides of divalent Cu, the gap in r²SCAN with a U missed measured ones by 0.4 eV on average, and was from 1.0 too narrow to 0.4 too wide.", "r²SCAN+U+rVV10 can choose the wrong magnetic order, or give one to a crystal that really has none."], "caution": "Some of these results are doubtful; see the notes after them.", "structure": {"cell": {"a": 16.624, "b": 4.501, "c": 14.632, "beta": 115.43}, "sites": [["Cu", "2a", 0, 0, 0], ["Cu", "2b", 0.5, 0, 0], ["Al", "4e", 0.0768, 0.0812, 0.7274], ["Al", "4e", 0.4216, 0.6016, 0.1533], ["Se", "4e", 0.1077, 0.6064, 0.9011], ["Se", "4e", 0.181, 0.5689, 0.6635], ["Se", "4e", 0.3184, 0.094, 0.9879], ["Se", "4e", 0.3934, 0.1299, 0.2976], ["O", "4e", 0.0093, 0.7494, 0.3965], ["O", "4e", 0.04, 0.114, 0.2982], ["O", "4e", 0.0941, 0.7015, 0.1461], ["O", "4e", 0.1288, 0.0871, 0.0467], ["O", "4e", 0.1414, 0.6244, 0.3466], ["O", "4e", 0.1742, 0.1941, 0.2438], ["O", "4e", 0.3226, 0.6828, 0.5699], ["O", "4e", 0.3573, 0.0996, 0.7106], ["O", "4e", 0.3691, 0.563, 0.4203], ["O", "4e", 0.4077, 0.1907, 0.5591], ["O", "4e", 0.4588, 0.5889, 0.7569], ["O", "4e", 0.4932, 0.23, 0.8871]], "relaxed_in": "r²SCAN+U+rVV10 (U = 3 eV on Cu)", "before_relaxation": {"source": "a guess, made by putting other elements into another crystal's structure, and relaxing or resizing it with learned potentials", "space_group": "P2_1/c", "cell": {"a": 17.075, "b": 4.56, "c": 14.869, "beta": 115.27}, "sites": [["Cu", "2a", 0, 0, 0], ["Cu", "2b", 0.5, 0, 0], ["Al", "4e", 0.0754, 0.1036, 0.7284], ["Al", "4e", 0.4241, 0.6189, 0.1552], ["Se", "4e", 0.1037, 0.6322, 0.898], ["Se", "4e", 0.1762, 0.5895, 0.6656], ["Se", "4e", 0.3236, 0.1071, 0.9938], ["Se", "4e", 0.3965, 0.1488, 0.2968], ["O", "4e", 0.0077, 0.7291, 0.3949], ["O", "4e", 0.0385, 0.084, 0.2961], ["O", "4e", 0.0936, 0.6803, 0.1506], ["O", "4e", 0.1252, 0.0628, 0.0502], ["O", "4e", 0.1366, 0.5942, 0.3472], ["O", "4e", 0.1699, 0.1734, 0.2441], ["O", "4e", 0.3287, 0.6631, 0.576], ["O", "4e", 0.3628, 0.0755, 0.7146], ["O", "4e", 0.3742, 0.5469, 0.4279], ["O", "4e", 0.4079, 0.1709, 0.5621], ["O", "4e", 0.4608, 0.5648, 0.7567], ["O", "4e", 0.4934, 0.2157, 0.8872]]}}, "values": {"formation_energy_eV_per_atom": -1.537, "energy_above_hull_meV_per_atom": 5, "band_gap_eV": 2.4, "gap_is_direct": true, "least_direct_gap_eV": 2.4, "density_g_per_cm3": 4.2, "volume_Å3_per_atom": 13.01, "magnetic_order": "antiferromagnetic", "kind_of_order_is_decided_in_this_method": false, "net_moment_μB_per_formula_unit": 0.0, "dimensions_of_bonding": 2, "is_polar": false, "nearest_neighbours_Å": {"Se–O": 1.67, "Al–O": 1.84, "Cu–O": 1.91}, "neighbours": {"Cu1 and Cu2": "6 O (4 at 1.91 to 2.00 and 2 at 2.44 to 2.49 Å)", "Al1 and Al2": "6 O at 1.84 to 2.04 Å [AlO₆ octahedron, uneven bonds, angles 74 to 99°]", "Se1, Se2, Se3 and Se4": "3 O at 1.67 to 1.75 Å [SeO₃ trigonal pyramid]", "O1 and O12": "1 Se at 1.73 Å, 1 Al at 1.91 to 1.92 Å and 1 Cu at 1.91 to 1.94 Å", "O2 and O11": "1 Se at 1.75 Å and 2 Al at 1.95 to 2.04 Å", "O3 and O10": "1 Se at 1.70 Å, 1 Al at 1.85 Å (Se–O–Al 131 to 133°) and 1 Cu at 2.44 to 2.49 Å", "O4 and O9": "1 Se at 1.70 Å and 1 Cu at 1.99 to 2.00 Å (Se–O–Cu 106 to 107°)", "O5, O6, O7 and O8": "1 Se at 1.67 to 1.71 Å and 1 Al at 1.84 to 1.85 Å (Se–O–Al 127 to 129°)"}, "shortest_distances_of_other_pairs_Å": {"Cu–Al": 3.53, "Al–Al": 3.67}, "lowest_mixture_of_other_formulas": [{"formula": "Cu3Al2(SeO3)6", "space_group": "P2_1/c", "share_of_atoms": 0.509, "formation_energy_eV_per_atom": -1.319, "structure_is_by_analogy": true}, {"formula": "Al2(SeO3)3", "space_group": "P6_3/m", "share_of_atoms": 0.491, "formation_energy_eV_per_atom": -1.773, "structure_is_by_analogy": true}], "energy_above_that_mixture_meV_per_atom": 5}, "notes_on_the_results": {"notes": ["The lowest orders that were compared lie within 1 meV per magnetic atom of each other, so in this method the crystal would order only below about 10 K, if at all, unless other pairs of spins couple more strongly.", "Through its 6 O, each Cu shares edges with 2 Se, and corners with 4 Al and 2 Se. Through its 6 O, each Al shares an edge with 1 Se, and corners with 2 Cu, 2 Al (Al–O–Al 134°) and 4 Se. Through their 3 O, Se1 and Se4 each share an edge with 1 Al, and corners with 1 Cu and 2 Al. Through their 3 O, Se2 and Se3 each share an edge with 1 Cu, and corners with 2 Al.", "The strongest bonds, judged by their lengths, form layers, and the shortest contact between those is Se–O at 2.95 Å.", "The relaxed crystal is itself among the listed phases, one built by analogy with a form of CuGa₂Se₄O₁₂.", "The magnetic order is undecided, since the lowest states are too close to rank with confidence.", "The gap depends on the order: in r²SCAN+U+rVV10 and on the same k-points, another state, with a net moment of 1.0 μB per formula unit, has a gap that is 0.15 eV narrower.", "Occupations of the d shells' natural orbitals, out of 1 for each spin, with U = 3 eV on Cu: Cu1, majority 1.00 × 2, 0.99 × 3 and minority 1.00 × 2, 0.99 × 2, 0.31; Cu2, majority 1.00 × 2, 0.99 × 3 and minority 1.00 × 2, 0.99 × 2, 0.31.", "The electrons with a U may settle in several states, and this is the lowest that a search found in this cell.", "The band gap is direct, at Γ. The valence bands are as high at the zone-boundary point k = (0.5, 0, 0), to within 0.01 eV. The conduction bands are as low at the zone-boundary point k = (0.5, 0, −0.5), to within 0.01 eV. Here k is in the reciprocal axes of the conventional cell."]}, "run_times": {"relaxation_and_ground_state": ["The learned potential PET-MAD, first guess at the structure, which DFT may not use (76 atoms): 30 s on 4 vCPUs (AMD EPYC).", "r²SCAN+U+rVV10 single point, 24 runs: from 15 s (76 atoms, 15 k-points, light settings) to 84 s (152 atoms, 6 k-points, spin-polarised, light settings) on 16 vCPUs (AMD EPYC), summing to 17 min.", "r²SCAN+U+rVV10 search for the lowest filling of the orbitals, 2 runs (76 atoms, 4 k-points, spin-polarised, light settings): 45 s to 3.9 min each on 16 vCPUs (AMD EPYC).", "r²SCAN+U+rVV10 relaxation, 4 runs (76 atoms, spin-polarised): from 69 s to 2.3 min (both of those: 48 k-points, 2 steps) on 16 vCPUs, summing to 6.7 min.", "r²SCAN+U+rVV10 single point with band energies, 2 runs (76 atoms, 48 k-points, spin-polarised): 2.4 min (bands at 39 k-points) and 4.1 min (bands at 62 k-points) on 16 vCPUs.", "Together these used 9.4 vCPU-hours."]}}